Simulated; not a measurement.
{"formula": "ZnNiP4O12", "space_group": "C2/c", "property": "band gap and magnetic moments under pressure", "method": {"name": "r²SCAN+U (U = 2.4 eV on Ni), from cells of slightly less and more volume with the shape and atoms relaxed, at 0 K", "program": "dft", "known_error": "In our tests of r²SCAN on nine mostly stiff crystals without moments, the gap's dE/d ln V was on average 1.0 eV from the measured one and its dE/dP 7 meV per GPa, though a soft crystal's error per GPa can be many times that, and those tests say nothing of a magnet's slopes."}, "notes": ["The remaining notes are on the crystal's structure and ground state.", "In our tests on oxides of divalent Mn or Ni, the gap in r²SCAN with a U was mostly too narrow, by up to 1.8 eV.", "r²SCAN+U can choose the wrong magnetic order, or give one to a crystal that really has none."], "structure": {"cell": {"a": 11.695, "b": 8.265, "c": 9.898, "beta": 118.53}, "sites": [["Zn", "4e", 0, 0.5514, 0.25], ["Ni", "4c", 0.25, 0.25, 0], ["P", "8f", 0.01, 0.2374, 0.4777], ["P", "8f", 0.1966, 0.0071, 0.6981], ["O", "8f", 0.034, 0.3808, 0.4074], ["O", "8f", 0.0498, 0.2563, 0.9174], ["O", "8f", 0.0749, 0.1093, 0.1536], ["O", "8f", 0.1447, 0.1433, 0.5677], ["O", "8f", 0.2019, 0.4148, 0.8232], ["O", "8f", 0.2344, 0.0749, 0.8508]], "relaxed_in": "r²SCAN+U (U = 2.4 eV on Ni)", "starting_structure": "a calculated one from the Materials Project"}, "values": {"gap_slope_with_pressure_meV_per_GPa": 18.3, "gap_slope_with_log_volume_eV": -1.28, "least_direct_gap_slope_with_log_volume_eV": -1.35, "log_moment_slope_with_log_volume": -0.02, "hydrostatic_bulk_modulus_GPa": 69.7}, "ground_state": {"method": "r²SCAN+U", "program": "dft", "energy_above_hull_meV_per_atom": 2, "band_gap_eV": 4.9, "magnetic_order": "antiferromagnetic"}, "notes_on_the_results": {"notes": ["With 2% less and more volume (steps of 0.02 in ln V), and the shape and atoms relaxed, in the same magnetic order, the pressure changes by +1.45 and −1.34 GPa, which is a bulk modulus of 69.7 GPa. Each 1% of volume changes a by 0.55%, b by 0.16% and c by 0.35%, and the angles too.", "The r²SCAN+U gap changes by +22 meV when squeezed and by −29 meV when stretched, so dE/d ln V is −1.28 eV and dE/dP is 18.3 meV per GPa.", "The least direct gap changes by +24 meV when squeezed and by −30 meV when stretched, so its dE/d ln V is −1.35 eV and its dE/dP is 19.4 meV per GPa.", "The integral of the spin density's size, which is 0.11 μB per atom, changes by +0.05% when squeezed and by −0.05% when stretched, so d ln m/d ln V is −0.02."]}, "run_times": {"this_property": ["r²SCAN+U relaxation in a fixed cell, 7 runs (36 atoms, 100 k-points, spin-polarised): from 2.1 min (4 steps) to 5.1 min (7 steps) on 16 vCPUs (AMD EPYC), summing to 22 min.", "r²SCAN+U single point with band energies, 3 runs (36 atoms, 100 k-points, bands at 52 k-points, spin-polarised): 65 to 66 s each on 16 vCPUs (AMD EPYC), summing to 3.3 min.", "Together these used 6.8 vCPU-hours."]}}